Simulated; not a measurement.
{"series": "Adatoms on monolayer HfSe₂", "what_changes": "what is put in", "about": "These values are gathered from the members' own records, and the series may have further members that aren't given here. A pair of members is compared in the methods that have both. The methods disagree on it if two put it in opposite orders, each by more than any stated margin, and it's otherwise too close to tell if one is within that margin. Signs are counted likewise. A percentage is null where the mean size is within the margin. Agreement between methods doesn't show that they're right.", "quantities": [{"quantity": "the neutral defect's formation energy, with every element from its own phase, in eV", "methods_and_checks": ["Plane-wave DFT in our DFT code, of single defects or pairs in free-standing monolayers, in cells of 72 to 252 sites at Γ, with no spin–orbit coupling. Each charge's lowest shape and spin was searched for, and charged cells are corrected to a lone defect. HSE06, r²SCAN+rVV10 and rev-vdW-DF2 are relaxed on their own lattices. The screened hybrid, whose exact exchange follows the sheet's screening, is a single point on HSE06's structure. X_Y is X on a site of Y, v a vacancy, ad an adatom and i an interstitial. The levels missed their lab check, by about 15% of the gap against 12 that were measured on substrates, and ordered those no better than chance. HSE06's type of doping was right in 24 of 26 cases. No formation energy was checked against a measurement."], "members": [{"member": "H_ad", "note": "A carrier spreads over the cell, so this value depends on the cell's size. In r²SCAN+rVV10 it moves by +0.11 eV from Γ to the zone's boundary.", "HSE06": 1.27, "r²SCAN+rVV10": 1.18, "rev-vdW-DF2": 1.01}, {"member": "Li_ad", "note": "A carrier spreads over the cell, so this value depends on the cell's size. In r²SCAN+rVV10 it moves by +0.05 eV from Γ to the zone's boundary.", "HSE06": -0.94, "rev-vdW-DF2": -1.15}, {"member": "C_ad", "note": "At the charge 0 the same atoms were 1.4 eV lower as another defect, in HSE06, which isn't counted.", "HSE06": 5.32, "r²SCAN+rVV10": 5.18}, {"member": "N_ad", "note": "At the charge 0 the same atoms were 1.9 eV lower as another defect, in HSE06, which isn't counted.", "HSE06": 3.42, "r²SCAN+rVV10": 3.13, "rev-vdW-DF2": 2.92}, {"member": "O_ad", "note": "At the charge 0 the same atoms were 1.2 eV lower as another defect, in HSE06, which isn't counted. The neutral bridging form wouldn't last. ", "HSE06": -0.63}, {"member": "F_ad", "note": "A carrier spreads over the cell, so this value depends on the cell's size. In r²SCAN+rVV10 it moves by +0.28 eV from Γ to the zone's boundary.", "HSE06": -1.83, "r²SCAN+rVV10": -2.21, "rev-vdW-DF2": -2.4}, {"member": "Al_ad", "note": "A carrier spreads over the cell, so this value depends on the cell's size. In r²SCAN+rVV10 it moves by +0.07 eV from Γ to the zone's boundary.", "HSE06": 1.39, "r²SCAN+rVV10": 1.43, "rev-vdW-DF2": 0.91}, {"member": "Si_ad", "note": "The defect overlaps its images, so this value depends on the cell's size. In r²SCAN+rVV10 it moves by +0.18 eV from Γ to the zone's boundary.", "HSE06": 2.43, "r²SCAN+rVV10": 2.38, "rev-vdW-DF2": 1.87}, {"member": "S_ad", "note": "In HSE06 the neutral adatom has moved one of the sheet's atoms 1.3 Å off its site, so this isn't a plain adatom's value.", "HSE06": 0.7, "r²SCAN+rVV10": 0.76, "rev-vdW-DF2": 0.57}, {"member": "Cl_ad", "note": "A carrier spreads over the cell, so this value depends on the cell's size. In r²SCAN+rVV10 it moves by +0.28 eV from Γ to the zone's boundary.", "HSE06": 0.43, "r²SCAN+rVV10": 0.02, "rev-vdW-DF2": -0.25}, {"member": "K_ad", "note": "A carrier spreads over the cell, so this value depends on the cell's size. In r²SCAN+rVV10 it moves by +0.06 eV from Γ to the zone's boundary.", "HSE06": -1.52, "r²SCAN+rVV10": -1.83, "rev-vdW-DF2": -1.75}, {"member": "Cr_ad", "note": "Its reservoir is a metal that HSE06 suits poorly. In r²SCAN+rVV10 a carrier spreads over the cell, unlike in HSE06.", "HSE06": 1.14, "r²SCAN+rVV10": 1.54, "rev-vdW-DF2": 1.9}, {"member": "Co_ad", "note": "Its reservoir is a metal that HSE06 suits poorly. A carrier spreads over the cell, so this value depends on the cell's size. In r²SCAN+rVV10 it moves by +0.10 eV from Γ to the zone's boundary. At the charge 0 the same atoms were 0.3 eV lower as another defect, in r²SCAN+rVV10, which isn't counted.", "HSE06": 0.93, "r²SCAN+rVV10": 1.52, "rev-vdW-DF2": 1.53}, {"member": "Ni_ad", "note": "Its reservoir is a metal that HSE06 suits poorly.", "HSE06": 0.61, "r²SCAN+rVV10": 0.83, "rev-vdW-DF2": 0.62}, {"member": "Cu_ad", "note": "A carrier spreads over the cell, so this value depends on the cell's size. In r²SCAN+rVV10 it moves by +0.07 eV from Γ to the zone's boundary.", "HSE06": 1.03, "r²SCAN+rVV10": 1.22, "rev-vdW-DF2": 1.0}, {"member": "Se_ad", "note": "The defect overlaps its images, so this value depends on the cell's size. In r²SCAN+rVV10 it moves by +0.14 eV from Γ to the zone's boundary.", "HSE06": 0.91, "r²SCAN+rVV10": 1.04, "rev-vdW-DF2": 0.88}, {"member": "Y_ad", "note": "The defect overlaps its images, so this value depends on the cell's size. In r²SCAN+rVV10 it moves by +0.44 eV from Γ to the zone's boundary. In rev-vdW-DF2 and r²SCAN+rVV10 in VASP a carrier spreads over the cell, unlike in HSE06.", "HSE06": 0.0, "r²SCAN+rVV10": -0.19, "rev-vdW-DF2": -0.46}, {"member": "Mo_ad", "note": "The defect overlaps its images, so this value depends on the cell's size. In r²SCAN+rVV10 it moves by +0.17 eV from Γ to the zone's boundary.", "HSE06": 2.91, "r²SCAN+rVV10": 3.09, "rev-vdW-DF2": 2.78}, {"member": "Ru_ad", "note": "Its reservoir is a metal that HSE06 suits poorly.", "HSE06": 1.67, "r²SCAN+rVV10": 2.27, "rev-vdW-DF2": 2.29}, {"member": "Pd_ad", "note": "Its reservoir is a metal that HSE06 suits poorly.", "HSE06": 0.24, "r²SCAN+rVV10": 0.8, "rev-vdW-DF2": 0.66}, {"member": "Ag_ad", "note": "A carrier spreads over the cell, so this value depends on the cell's size. In r²SCAN+rVV10 it moves by +0.06 eV from Γ to the zone's boundary.", "HSE06": 1.36, "r²SCAN+rVV10": 1.63, "rev-vdW-DF2": 1.4}, {"member": "In_ad", "note": "A carrier spreads over the cell, so this value depends on the cell's size. In r²SCAN+rVV10 it moves by +0.07 eV from Γ to the zone's boundary. At the charge 0, r²SCAN+rVV10 has another shape or spin than HSE06, and rev-vdW-DF2 starts from that.", "HSE06": 0.47, "r²SCAN+rVV10": 0.43, "rev-vdW-DF2": 0.16}, {"member": "Sn_ad", "note": "The defect overlaps its images, so this value depends on the cell's size. In r²SCAN+rVV10 it moves by +0.16 eV from Γ to the zone's boundary. In r²SCAN+rVV10 and rev-vdW-DF2 a carrier spreads over the cell, unlike in HSE06. At the charge 0, r²SCAN+rVV10 has another shape or spin than HSE06, and rev-vdW-DF2 starts from that.", "HSE06": 1.58, "r²SCAN+rVV10": 1.44, "rev-vdW-DF2": 0.93}, {"member": "Sb_ad", "HSE06": 2.21, "r²SCAN+rVV10": 2.26, "rev-vdW-DF2": 2.02}, {"member": "Hf_ad", "note": "The defect overlaps its images, so this value depends on the cell's size. In r²SCAN+rVV10 it moves by +0.22 eV from Γ to the zone's boundary.", "HSE06": 1.96, "r²SCAN+rVV10": 1.94, "rev-vdW-DF2": 1.59}, {"member": "W_ad", "note": "The defect overlaps its images, so this value depends on the cell's size. In r²SCAN+rVV10 it moves by +0.17 eV from Γ to the zone's boundary.", "HSE06": 4.08, "r²SCAN+rVV10": 4.17, "rev-vdW-DF2": 3.72}, {"member": "Pt_ad", "note": "Its reservoir is a metal that HSE06 suits poorly.", "HSE06": 0.88, "r²SCAN+rVV10": 1.38, "rev-vdW-DF2": 1.19}, {"member": "Au_ad", "HSE06": 2.06, "r²SCAN+rVV10": 2.24, "rev-vdW-DF2": 1.88}, {"member": "Bi_ad", "HSE06": 2.15, "r²SCAN+rVV10": 2.19, "rev-vdW-DF2": 1.98}]}, {"quantity": "the (+1/0) level, in eV above the middle of each method's own gap"}, {"quantity": "the (0/-1) level, in eV above the middle of each method's own gap"}]}